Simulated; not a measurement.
{"formula": "C7H8ClN3O4S2", "space_group": "P2_1", "property": "effective masses", "method": {"name": "r²SCAN+rVV10 without spin–orbit coupling or phonons, as the bare bands' conductivity masses, averaged over each edge's carriers at 300 K", "program": "The DFT code and BoltzTraP2 26.3.1"}, "notes": ["A carrier's mass is the harmonic mean over directions.", "The distance to the next band is the least at one k-point, among the states within 0.1 eV of the edge.", "A density-of-states mass gives the effective density of states at 300 K, and can lie under the conductivity mass where a band isn't parabolic.", "Values are capped at 50 mₑ. A heavier mass is only rough, and the interpolation's noise can make it far too light.", "Coordinates of k are in the reciprocal axes of the conventional cell.", "The remaining notes are on the crystal's structure and ground state.", "In a crystal of molecules, the gap in r²SCAN+rVV10 was typically 35 to 45% narrower than by G₀W₀ in our tests."], "structure": {"cell": {"a": 7.219, "b": 8.475, "c": 9.9, "beta": 111.1}, "sites": [["C", "2a", 0.0091, 0, 0.0811], ["C", "2a", 0.0001, 0.5268, 0.5432], ["C", "2a", 0.068, 0.9951, 0.3426], ["C", "2a", 0.1164, 0.9932, 0.5976], ["C", "2a", 0.2635, 0.9343, 0.3809], ["C", "2a", 0.3101, 0.9323, 0.6345], ["C", "2a", 0.382, 0.9061, 0.5237], ["H", "2a", 0.0286, 0.381, 0.9626], ["H", "2a", 0.0707, 0.5839, 0.0031], ["H", "2a", 0.1482, 0.5733, 0.568], ["H", "2a", 0.1819, 0.5787, 0.8128], ["H", "2a", 0.2666, 0.1368, 0.1496], ["H", "2a", 0.385, 0.0371, 0.9624], ["H", "2a", 0.4437, 0.6206, 0.1023], ["H", "2a", 0.4679, 0.3628, 0.45], ["O", "2a", 0.2952, 0.7422, 0.1853], ["O", "2a", 0.3491, 0.3381, 0.1974], ["O", "2a", 0.3586, 0.7581, 0.8624], ["O", "2a", 0.4406, 0.4419, 0.7128], ["N", "2a", 0.0492, 0.5257, 0.7949], ["N", "2a", 0.2221, 0.0231, 0.1169], ["N", "2a", 0.4952, 0.0214, 0.9225], ["S", "2a", 0.3539, 0.8988, 0.2426], ["S", "2a", 0.4604, 0.8772, 0.8114], ["Cl", "2a", 0.014, 0.0283, 0.7279]], "relaxed_in": "r²SCAN+rVV10", "starting_structure": "a measured one from the Crystallography Open Database"}, "values": {"electron_mass_mₑ": 15, "electron_masses_by_direction_mₑ": {"along b": 7.1, "at 13° from c": 25, "at 13° from the normal to the bc plane": "over 50"}, "electron_density_of_states_mass_mₑ": 12, "effective_density_of_conduction_states_at_300_K_per_cm3": 9.9e+20, "conduction_bottom_at": "Γ", "distance_to_the_next_conduction_band_eV": 0.0, "hole_mass_mₑ": 15, "hole_masses_by_direction_mₑ": {"along [101]": 5.6, "at 19° from [10−1]": "over 50", "along b": "over 50"}, "hole_density_of_states_mass_mₑ": 18, "effective_density_of_valence_states_at_300_K_per_cm3": 2e+21, "valence_top_at": "near k = (0.44, 0, −0.33)", "distance_to_the_next_valence_band_eV": 0.0}, "ground_state": {"method": "r²SCAN+rVV10", "program": "dft", "energy_above_hull_meV_per_atom": 282, "magnetic_order": "none"}, "notes_on_the_results": {"notes": ["Electrons, whose edge lies at Γ: 7.11 mₑ along b, 25.2 at 13° from c and 53 at 13° from the normal to the bc plane, with a harmonic mean of 15.1. Their density-of-states mass, with all bands and valleys, is 11.6 mₑ. At the edge's own wavevector, the next band lies 0.18 eV higher. Among the states within 0.1 eV of the edge, that vertical distance falls to zero.", "Holes, whose edge lies at a point near k = (0.44, 0, −0.33): 5.62 mₑ along [101], 74 at 19° from [10−1] and 110 along b, with a harmonic mean of 15.0. Their density-of-states mass, with all bands and valleys, is 18.2 mₑ. At the edge's own wavevector, the next band lies 0.03 eV lower. Among the states within 0.1 eV of the edge, that vertical distance falls to zero."], "on_the_method": {"known_error": "We have no test on crystals of molecules or on bands as narrow as its electrons' and holes', whose masses depend strongly on the functional, and whose real carriers often hop as small polarons."}}, "run_times": {"this_property": ["r²SCAN+rVV10 single point with band energies, 6 runs (50 atoms, 20 k-points): from 10 s (bands at 2 k-points) to 1.7 min (bands at 320 k-points) on 16 vCPUs, summing to 5.7 min.", "BoltzTraP2, band interpolation and Boltzmann transport (50 atoms, 6 bands, 424 irreducible k-points): 5 s on 4 vCPUs (AMD EPYC).", "Together these used 92 vCPU-minutes."]}}